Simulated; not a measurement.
{"formula": "AgMgF4", "space_group": "P2_1/c", "property": "dielectric response", "method": {"name": "r²SCAN finite displacements for the vibrations and the Born charges, by forces and Berry phases, and HSE06 perturbation theory for the electronic permittivity, at 0 K, in its magnetic order and averaged over that order's domains", "program": "dft", "known_error": "In our tests of this method on magnetic insulators in which HSE06 gave a value, most of them with a U, the electronic permittivity was typically 5% from the measured one (12 crystals, whose mean errors reached 10%), and the static one typically 7% (15, many measured at room temperature, whose mean errors reached 21%), but no tested crystal had a moment on a 4d or 5d metal."}, "notes": ["Perturbation theory here doesn't take r²SCAN with spin, so the electronic permittivity is HSE06's, on the same structure.", "The indices and the reflectance, at normal incidence, hold well below the gap and above the vibrations, and the polarisability is by Clausius and Mossotti's relation. A single permittivity is a mean over directions, and the single index and the reflectance follow from the mean electronic permittivity. The principal indices are listed lowest first, and the birefringence is their spread.", "Tensors have x along a and y in the plane of a and b, and a Born tensor is that of the atom at its site's listed position, with a row for each direction of the field. An element's sites are numbered in the structure's order.", "The listed frequencies are harmonic, at Γ and transverse, with each degenerate set given once. Stability away from Γ wasn't calculated.", "The remaining notes are on the crystal's structure and ground state.", "r²SCAN can choose the wrong magnetic order, or give one to a crystal that really has none."], "caution": "Some of these results are doubtful; see the notes after them.", "structure": {"cell": {"a": 5.632, "b": 4.866, "c": 5.714, "beta": 106.59}, "sites": [["Ag", "2a", 0, 0, 0], ["Mg", "2d", 0.5, 0, 0.5], ["F", "4e", 0.1706, 0.1674, 0.4043], ["F", "4e", 0.3703, 0.7047, 0.6823]], "relaxed_in": "r²SCAN", "starting_structure": "a calculated one from the Alexandria database"}, "values": {"static_permittivity": 6.44, "electronic_permittivity": 2.57, "ionic_permittivity": 3.88, "refractive_index": 1.6, "principal_refractive_indices": [1.548, 1.607, 1.649], "birefringence": 0.101, "reflectance_below_the_gap": 0.053, "electronic_polarisability_Å3_per_formula_unit": 6.14, "static_permittivity_tensor": [[6.86, 0, -0.56], [0, 7.04, 0], [-0.56, 0, 5.44]], "electronic_permittivity_tensor": [[2.58, 0, 0.03], [0, 2.72, 0], [0.03, 0, 2.4]], "born_charges_e": [{"site": "Ag", "mean": 2.2, "tensor": [[2.16, 0.25, 0.1], [0.42, 2.56, 0.17], [-0.06, -0.26, 1.87]]}, {"site": "Mg", "mean": 2.25, "tensor": [[2.54, 0.33, 0.24], [-0.25, 2.17, -0.51], [0, 0.15, 2.04]]}, {"site": "F1", "mean": -1.09, "tensor": [[-1.08, 0.45, 0], [0.61, -1.3, -0.15], [0.14, -0.37, -0.89]]}, {"site": "F2", "mean": -1.14, "tensor": [[-1.27, -0.29, -0.17], [-0.31, -1.07, 0.16], [-0.11, 0.13, -1.07]]}], "infrared_active_frequencies_cm-1": [71, 83, 130, 131, 160, 162, 171, 215, 223, 260, 267, 297, 313, 338, 346, 406, 414, 417, 420, 523, 523], "permittivity_that_each_adds": [0.18, 0.2, 0.17, 0.08, 0.24, 0.12, 0.15, 0.31, 0.24, 0.04, 0.52, 0.1, 0.12, 0.18, 0.06, 0.15, 0.24, 0.15, 0.34, 0.16, 0.15], "other_optical_frequencies_cm-1": [76, 123, 157, 171, 182, 245, 303, 309, 341, 385, 479, 506], "highest_polar_longitudinal_frequency_cm-1": 608}, "ground_state": {"method": "r²SCAN", "program": "dft", "energy_above_hull_meV_per_atom": 41, "magnetic_order": "antiferromagnetic"}, "notes_on_the_results": {"notes": ["Of the 3.88 that the ions add to the mean permittivity, 0.52 comes from the vibration at 267 cm⁻¹ (kinetic energy 57% F, 26% Ag and 17% Mg) and 0.34 from that at 420 cm⁻¹ (64% Mg and 27% F). The lowest vibration that adds 0.1 or more is at 71 cm⁻¹ (72% Ag and 21% F), and adds 0.18. The polar vibrations' mean frequency, weighted by what each adds and taken over inverse squares, is 175 cm⁻¹.", "The lowest optical vibration's kinetic energy is 72% Ag and 21% F, and the highest one's 76% F and 15% Mg.", "Where the gap without exact exchange is narrow or closed, as it is here, HSE06's electronic permittivity can be far off.", "The structure's symmetry forbids piezoelectricity.", "For comparison, the crystal was relaxed again and calculated wholly in PBEsol, with a U of 5 eV on Ag. Its volume there is 0.8% larger. Its gap on the k-mesh is then 1.63 eV. That gives a mean electronic permittivity of 3.00 and a static one of 6.95, with the lowest vibration at 72 cm⁻¹. That relaxation, and any run in PBEsol with phonons or Berry phases, count in this record's times, but not in its values.", "The remaining notes are on the crystal's structure and ground state.", "Without a U, the gap in r²SCAN of a compound with moments on an open d shell can be several times too narrow."]}, "run_times": {"this_property": ["r²SCAN finite-difference Γ-point phonons with their ground state (24 atoms, 90 k-points, spin-polarised): 11 min on 16 vCPUs (AMD EPYC).", "r²SCAN single point with Berry-phase polarisation, 37 runs (24 atoms, 175 k-points, spin-polarised): 19 to 96 s each on 16 vCPUs, summing to 32 min.", "HSE06 single point (24 atoms, 30 k-points, spin-polarised): 53 s on 16 vCPUs (AMD EPYC).", "HSE06 DFPT permittivity and Born charges with their ground state (24 atoms, 30 k-points, further k-points of its own for the field's response, spin-polarised): 13 min on 32 vCPUs (Intel Xeon).", "PBEsol+U single point, 4 runs (24 atoms, spin-polarised): from 9 s (18 k-points, light settings) to 17 s (32 k-points) on 4 vCPUs (AMD EPYC), summing to 52 s.", "PBEsol+U single point (24 atoms, 120 k-points, spin-polarised): 15 s on 16 vCPUs (AMD EPYC).", "PBEsol+U search for the lowest filling of the orbitals, 2 runs (24 atoms, 12 k-points, spin-polarised, light settings): 8 to 24 s each on 4 vCPUs.", "PBEsol+U relaxation (24 atoms, 32 k-points, spin-polarised, 7 steps): 14 s on 16 vCPUs (AMD EPYC).", "PBEsol+U single point with band energies, 2 runs (24 atoms, 120 k-points, spin-polarised): 22 s (bands at 37 k-points) and 43 s (bands at 89 k-points) on 16 vCPUs (AMD EPYC).", "PBEsol+U DFPT Γ-point phonons, permittivity and Born charges with their ground state (24 atoms, 60 k-points, further k-points of its own for the field's response, spin-polarised): 2.5 min on 16 vCPUs (AMD EPYC).", "Together these used 20 vCPU-hours."]}}